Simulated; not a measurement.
{"formula": "NiV2O6", "space_group": "P-31m", "property": "Bader charges", "method": {"name": "r²SCAN+U (U = 2.4 eV on Ni and 1 eV on V), with Bader's analysis of the density", "program": "our DFT code", "known_error": "In our tests on over 100 crystals, our DFT code's and VASP's mean charges of an element differed by 0.01 e in the median, and by about 0.3 e at most, in perchlorates, where our DFT code's match a calculation with all the electrons."}, "notes": ["A Bader charge is not an oxidation state: in a salt it's usually smaller, and in an alloy it also counts how the atoms share the space.", "Our own script averages the atoms' charges, and gives any maximum of the density on a bond between two like atoms of a non-metal or metalloid to those atoms.", "The remaining notes are on the crystal's structure and ground state.", "In our tests on oxides of divalent Mn or Ni, the gap in r²SCAN with a U was mostly too narrow, by up to 1.8 eV.", "r²SCAN+U can choose the wrong magnetic order, or give one to a crystal that really has none."], "caution": "The crystal's structure or ground state is in some doubt; see the notes after the results.", "structure": {"cell": {"a": 4.826, "c": 4.372}, "sites": [["Ni", "1a", 0, 0, 0], ["V", "2d", "1/3", "2/3", 0.5], ["O", "6k", 0.3536, 0, 0.2678]], "relaxed_in": "r²SCAN+U (U = 2.4 eV on Ni and 1 eV on V)", "starting_structure": "a calculated one from the Open Quantum Materials Database"}, "values": {"mean_charges_e": {"Ni": 1.46, "V": 2.38, "O": -1.03}, "mean_basin_volumes_Å3": {"Ni": 8.8, "V": 6.1, "O": 11.2}}, "ground_state": {"method": "r²SCAN+U", "program": "our DFT code", "energy_above_hull_meV_per_atom": 90, "magnetic_order": "antiferromagnetic"}, "notes_on_the_results": {"notes": ["The remaining notes are on the crystal's structure and ground state.", "Another structure of this formula, a measured one (COD 2002496) in space group P-1, lies 90 meV per atom below the crystal."]}, "run_times": {"this_property": ["Our DFT code, r²SCAN+U single point with Bader charges (18 atoms, 320 k-points, spin-polarised): 18 s on 16 vCPUs (AMD EPYC)."]}}